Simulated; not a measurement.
{"formula": "HgZnTe2", "space_group": "Pmn2_1", "property": "effective masses", "method": {"name": "r²SCAN+rVV10 without spin–orbit coupling or phonons, as the bare bands' conductivity masses, averaged over each edge's carriers at 300 K", "program": "The DFT code and BoltzTraP2 26.3.1", "known_error": "In our tests against HSE06 with spin–orbit coupling, r²SCAN's mean masses were 8% off for the electrons of 12 semiconductors and 13% off for the holes of nine, which were mostly too light."}, "notes": ["A carrier's mass is the harmonic mean over directions.", "The distance to the next band is the least at one k-point, among the states within 0.1 eV of the edge.", "Spin–orbit coupling on its heavy atoms can change the masses markedly.", "The remaining notes are on the crystal's structure and ground state.", "The ground state's two gaps alone don't show whether spin–orbit coupling has inverted the bands.", "With spin–orbit coupling a gap in r²SCAN+rVV10 is usually too narrow, unless the bands are inverted, so it needn't be nearer the real one than the gap without."], "caution": "The crystal's structure or ground state is in some doubt; see the notes after the results.", "structure": {"cell": {"a": 4.429, "b": 7.731, "c": 7.295}, "sites": [["Hg", "2a", 0, 0.0959, 0], ["Zn", "2a", 0, 0.421, 0.4995], ["Te", "2a", 0, 0.0993, 0.6144], ["Te", "2a", 0, 0.4362, 0.1357]], "relaxed_in": "r²SCAN+rVV10", "starting_structure": "a calculated one from the Alexandria database"}, "values": {"electron_mass_mₑ": 0.063, "electron_masses_by_direction_mₑ": {"along a": 0.055, "along c": 0.068, "along b": 0.069}, "electron_density_of_states_mass_mₑ": 0.058, "effective_density_of_conduction_states_at_300_K_per_cm3": 3.5e+17, "conduction_bottom_at": "Γ", "distance_to_the_next_conduction_band_eV": 0.52, "hole_mass_mₑ": 0.34, "hole_masses_by_direction_mₑ": {"along a": 0.14, "along b": 1.1, "along c": 1.1}, "hole_density_of_states_mass_mₑ": 0.56, "effective_density_of_valence_states_at_300_K_per_cm3": 1.1e+19, "valence_top_at": "Γ", "distance_to_the_next_valence_band_eV": 0.13}, "ground_state": {"method": "r²SCAN+rVV10", "program": "dft", "energy_above_hull_meV_per_atom": 18, "magnetic_order": "none"}, "notes_on_the_results": {"notes": ["The remaining notes are on the crystal's structure and ground state.", "Another structure of this formula, one built by analogy in space group I-42d, lies 16 meV per atom below the crystal.", "In r²SCAN+rVV10, a gap as narrow as this crystal's is often half the real one, or less."]}, "run_times": {"this_property": ["r²SCAN+rVV10 single point with band energies (8 atoms, 90 k-points, bands at 52 k-points): 35 s on 4 vCPUs (AMD EPYC).", "r²SCAN+rVV10 single point with band energies, 5 runs (8 atoms, 90 k-points): from 14 s (bands at 184 k-points) to 23 s (bands at 96 k-points) on 16 vCPUs, summing to 96 s.", "BoltzTraP2, band interpolation and Boltzmann transport (8 atoms, 4 bands, 501 irreducible k-points): 12 s on 4 vCPUs (Intel Xeon).", "Together these used 29 vCPU-minutes."]}}